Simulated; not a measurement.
{"formula": "MgV3O(PO4)3", "space_group": "P2_1", "property": "band gap and magnetic moments under pressure", "method": {"name": "r²SCAN+U (U = 1 eV on V), from cells of slightly less and more volume with the shape and atoms relaxed, at 0 K", "program": "dft", "known_error": "In our tests of r²SCAN on nine mostly stiff crystals without moments, the gap's dE/d ln V was on average 1.0 eV from the measured one and its dE/dP 7 meV per GPa, though a soft crystal's error per GPa can be many times that, and those tests say nothing of a magnet's slopes."}, "notes": ["The remaining notes are on the crystal's structure and ground state.", "In our tests on oxides, the gap in r²SCAN with a U missed measured ones by 0.5 eV on average, and was about as often too wide as too narrow.", "r²SCAN+U can choose the wrong magnetic order, or give one to a crystal that really has none.", "With a U, an order of the d orbitals can distort a crystal far more than it really does."], "caution": "Some of these results are doubtful; see the notes after them.", "values": {"gap_slope_with_pressure_meV_per_GPa": null, "gap_slope_with_log_volume_eV": null, "least_direct_gap_slope_with_log_volume_eV": null, "log_moment_slope_with_log_volume": null, "hydrostatic_bulk_modulus_GPa": null}, "structure": {"cell": {"a": 7.335, "b": 6.264, "c": 10.598, "beta": 100.33}, "sites": [["Mg", "2a", 0.1201, 0, 0.1444], ["V", "2a", 0.1371, 0.0008, 0.7993], ["V", "2a", 0.2726, 0.5031, 0.4465], ["V", "2a", 0.4994, 0.2529, 0.0006], ["P", "2a", 0.1924, 0.5024, 0.1222], ["P", "2a", 0.2234, 0.5014, 0.7694], ["P", "2a", 0.2768, 0.0025, 0.5185], ["O", "2a", 0.0036, 0.9974, 0.9607], ["O", "2a", 0.0968, 0.6873, 0.797], ["O", "2a", 0.098, 0.3154, 0.798], ["O", "2a", 0.1504, 0.5059, 0.258], ["O", "2a", 0.1544, 0.0024, 0.6207], ["O", "2a", 0.2315, 0.1988, 0.4317], ["O", "2a", 0.2315, 0.8073, 0.4309], ["O", "2a", 0.2773, 0.5021, 0.6399], ["O", "2a", 0.2894, 0.7138, 0.0998], ["O", "2a", 0.2923, 0.2913, 0.103], ["O", "2a", 0.3727, 0.0059, 0.9106], ["O", "2a", 0.3991, 0.5023, 0.8765], ["O", "2a", 0.4821, 0.0027, 0.5848]], "relaxed_in": "r²SCAN+U (U = 1 eV on V)", "starting_structure": "a calculated one from the Alexandria database"}, "ground_state": {"method": "r²SCAN+U", "program": "dft", "energy_above_hull_meV_per_atom": 61, "band_gap_eV": 0.87, "magnetic_order": "ferromagnetic", "kind_of_order_is_decided_in_this_method": false}, "notes_on_the_results": {"notes": ["Under pressure the cell's shape doesn't follow smoothly, so the numbers that follow may be far off, and don't count as results. With 2% less and more volume (steps of 0.02 in ln V), and the shape and atoms relaxed, in the same magnetic order, the pressure changes by +1.28 and −1.60 GPa, which is a bulk modulus of 72.0 GPa. Each 1% of volume changes a by 0.54%, b by −0.05% and c by 0.51%, and the angles too. The r²SCAN+U gap changes by −153 meV when squeezed and by −10 meV when stretched. Those make no single slope. The squeezed side alone gives a dE/d ln V of 7.63 eV and the stretched side −0.49, and neither counts as a result. The least direct gap changes by −142 meV when squeezed and by −10 meV when stretched. Those make no single slope. The squeezed side alone gives a dE/d ln V of 7.11 eV and the stretched side −0.49, and neither counts as a result. The integral of the spin density's size, which is 0.32 μB per atom, changes by −0.01% when squeezed and by +0.14% when stretched, so d ln m/d ln V is 0.04. The net moment doesn't change.", "Its elastic constants didn't settle whether the structure is mechanically stable, and these results are for it with its symmetry kept.", "The remaining notes are on the crystal's structure and ground state.", "The crystal's structure is within 0.1 Å of space group P2_1/m.", "The crystal's relaxation began in space group P2_1/m with 40 atoms in the primitive cell, and didn't keep that symmetry.", "The magnetic order is undecided, since the lowest states are too close to rank with confidence."]}, "run_times": {"this_property": ["r²SCAN+U relaxation in a fixed cell, 9 runs (40 atoms, 80 k-points, spin-polarised): from 72 s (1 step) to 11 min (14 steps) on 16 vCPUs, summing to 60 min.", "r²SCAN+U single point with band energies, 3 runs (40 atoms, 80 k-points, spin-polarised): from 1.9 min (bands at 38 k-points) to 3.9 min (bands at 37 k-points) on 16 vCPUs, summing to 9.3 min.", "Together these used 18 vCPU-hours."]}}